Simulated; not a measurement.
{"formula": "Hf7ZrO16", "space_group": "P1", "property": "Seebeck coefficient against doping and temperature", "of": {"carriers": "holes"}, "method": {"name": "Boltzmann equation at a constant relaxation time, on HSE06's bands with spin–orbit coupling, as our own script fitted them to its levels and r²SCAN's", "program": "The DFT code and BoltzTraP2 26.3.1"}, "notes": ["BoltzTraP2 interpolated the bands from 325 k-points that symmetry leaves distinct, and misses further points near the edges by about 2 meV.", "Each mass is that of one parabolic band with as many holes and the same conductivity or Seebeck coefficient.", "The values without an axis are for grains of all orientations side by side. In so low a symmetry the axes are the conductivity's principal ones, which are found anew at each doping and temperature.", "While one sign of carrier conducts, the coefficient depends on how the relaxation time changes with energy, and not on its length. The second set of values has scattering in proportion to the density of states, which in doped crystals missed measurements by more, nearly always falling short, and sometimes had the wrong sign.", "Doping only moves the Fermi level in the static crystal's bands, which is crude at 10²¹ per cm³. Phonon drag and polarons are left out, and whether the crystal can be so doped or so heated isn't calculated.", "The remaining notes are on the crystal's structure and ground state.", "The gap in r²SCAN is typically 20 to 30% too narrow, by our tests."], "caution": "Some of these results are doubtful; see the notes after them.", "structure": {"cell": {"a": 7.137, "b": 7.146, "c": 7.276, "alpha": 119.25, "beta": 119.16, "gamma": 90.33}, "sites": [["Hf", "1a", 0, 0, 0], ["Hf", "1a", 0.0167, 0.0165, 0.4999], ["Hf", "1a", 0.0326, 0.5323, 0.5653], ["Hf", "1a", 0.0493, 0.5493, 0.065], ["Hf", "1a", 0.4997, 0.4991, 0.0001], ["Hf", "1a", 0.5324, 0.0313, 0.5646], ["Hf", "1a", 0.5497, 0.0486, 0.0646], ["Zr", "1a", 0.5174, 0.5161, 0.5013], ["O", "1a", 0.0004, 0.8604, 0.6645], ["O", "1a", 0.1216, 0.3709, 0.7642], ["O", "1a", 0.1782, 0.928, 0.3012], ["O", "1a", 0.1861, 0.5481, 0.398], ["O", "1a", 0.3207, 0.1787, 0.1639], ["O", "1a", 0.3693, 0.7268, 0.8975], ["O", "1a", 0.389, 0.1384, 0.8005], ["O", "1a", 0.4096, 0.6602, 0.2634], ["O", "1a", 0.5011, 0.359, 0.6654], ["O", "1a", 0.6224, 0.8726, 0.7653], ["O", "1a", 0.6784, 0.4272, 0.2992], ["O", "1a", 0.6877, 0.0481, 0.3991], ["O", "1a", 0.8202, 0.6811, 0.1643], ["O", "1a", 0.8688, 0.2279, 0.8988], ["O", "1a", 0.8918, 0.6402, 0.802], ["O", "1a", 0.9104, 0.1598, 0.2646]], "relaxed_in": "r²SCAN", "starting_structure": "an ordered model of a disordered alloy, made by putting other elements into a structure from the Materials Project or the Crystallography Open Database and relaxing it with the learned potential PET-OMat"}, "values": {"net_doping_per_cm3": [1e+18, 1e+19, 1e+20, 1e+21], "seebeck_coefficient_microvolt_per_K": {"300 K": [630, 433, 247, 112], "600 K": [753, 555, 360, 180], "900 K": [809, 610, 413, 221]}, "seebeck_coefficient_with_scattering_by_density_of_states_microvolt_per_K": {"300 K": [538, 341, 155, 37], "600 K": [654, 456, 262, 96], "900 K": [724, 526, 329, 145]}, "seebeck_coefficient_by_axis_microvolt_per_K": {"best conducting": {"300 K": [635, 438, 253, 118], "600 K": [758, 559, 364, 181], "900 K": [804, 606, 408, 214]}, "second": {"300 K": [622, 425, 239, 105], "600 K": [737, 539, 343, 162], "900 K": [794, 596, 398, 208]}, "third": {"300 K": [617, 420, 232, 90], "600 K": [763, 566, 372, 210], "900 K": [858, 660, 464, 281]}}, "conductivity_over_relaxation_time_1e18_per_ohm_m_s": {"300 K": [0.014, 0.14, 1.3, 11], "600 K": [0.01, 0.1, 1.0, 9.1], "900 K": [0.008, 0.08, 0.79, 7.3]}, "conductivity_over_relaxation_time_by_axis_1e18_per_ohm_m_s": {"best conducting": {"300 K": [0.025, 0.25, 2.5, 22], "600 K": [0.02, 0.2, 2.0, 18], "900 K": [0.016, 0.16, 1.5, 14]}, "second": {"300 K": [0.011, 0.11, 1.1, 8.2], "600 K": [0.0076, 0.076, 0.74, 6.3], "900 K": [0.0054, 0.054, 0.53, 4.7]}, "third": {"300 K": [0.0048, 0.048, 0.46, 3.2], "600 K": [0.0034, 0.034, 0.33, 2.9], "900 K": [0.003, 0.03, 0.3, 2.9]}}, "fermi_level_below_the_valence_band_top_eV": {"300 K": [-0.12, -0.06, 0.01, 0.1], "600 K": [-0.31, -0.19, -0.07, 0.07], "900 K": [-0.54, -0.36, -0.18, 0.01]}, "conductivity_mass_in_electron_masses": {"300 K": [2.1, 2.1, 2.1, 2.6], "600 K": [2.7, 2.7, 2.8, 3.1], "900 K": [3.5, 3.5, 3.6, 3.9]}, "seebeck_mass_in_electron_masses": {"300 K": [2.9, 2.9, 3.1, 4.1], "600 K": [3.7, 3.7, 3.8, 4.0], "900 K": [3.8, 3.8, 3.8, 3.8]}, "highest_power_factor_over_relaxation_time_1e10_W_per_m_K2_s": {"300 K": 14, "600 K": 30, "900 K": 36}, "doping_at_that_power_factor_per_cm3": {"300 K": 1e+21, "600 K": 1e+21, "900 K": 1e+21}, "seebeck_coefficient_at_that_power_factor_microvolt_per_K": {"300 K": 112, "600 K": 180, "900 K": 221}, "gap_of_these_bands_eV": 5.88}, "ground_state": {"method": "r²SCAN", "program": "dft", "energy_above_hull_meV_per_atom": 20, "magnetic_order": "none"}, "notes_on_the_results": {"notes": ["The bands are r²SCAN's, corrected by a fit to HSE06's own levels at 44 k-points. Near the edges the fit misses a point that is left out of it by about 4 meV, on average.", "The bands have a gap of 5.88 eV, against a gap of 4.73 eV in r²SCAN with spin–orbit coupling.", "Within 0.3 eV of their top, the valence bands have maxima at Γ (one valley), at Γ (one valley, 0.05 eV lower), at a point near k = (0.42, 0.38, −0.4) (2 valleys, 0.17 eV lower) and at Γ (one valley, 0.20 eV lower). Here k is in the reciprocal axes of the conventional cell. Valleys with a barrier of under 15 meV between them count as one.", "The highest power factor is sought among the dopings of 10¹⁷ to 10²¹ per cm³ that give the coefficient the carriers' own sign, and leave the Fermi level within 0.5 eV of the gap. At 300, 600 and 900 K it is still rising at one of those limits."], "on_the_method": {"known_error": "In our only tests with gaps over 1 eV in r²SCAN, on three oxides and TiCoSb, whose gaps reach 2.2 eV, it fell short of all 14 measured coefficients, typically by a third."}}, "run_times": {"this_property": ["r²SCAN+SOC single point with band energies, 11 runs (24 atoms, 48 k-points): from 55 s (bands at 7 k-points) to 2.0 min (bands at 52 k-points) on 16 vCPUs (AMD EPYC), summing to 16 min.", "Gaussian-process model of a hybrid's correction to the bands, 3 runs: 4 to 6 s each on 4 vCPUs (AMD EPYC), summing to 15 s.", "HSE06+SOC single point with band energies, 5 runs (24 atoms, 3×3×3 k-mesh, bands at 6 k-points, light settings): 3.2 to 4.9 min each on 32 vCPUs (AMD EPYC), summing to 20 min.", "BoltzTraP2, band interpolation and Boltzmann transport (24 atoms, 40 bands, 325 irreducible k-points): 22 s on 4 vCPUs (AMD EPYC).", "BoltzTraP2, band interpolation and search for valleys (24 atoms, 40 bands, 325 irreducible k-points): 7 s on 4 vCPUs (AMD EPYC).", "Together these used 15 vCPU-hours."]}}